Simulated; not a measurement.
{"formula": "Y2HgS4", "space_group": "Fd-3m", "property": "refractive index and optical absorption", "method": {"name": "r²SCAN+rVV10 by independent particles, moved to HSE06's gap, without excitons, local fields, phonons or spin–orbit coupling", "program": "dft", "known_error": "In our tests on 54 crystals with direct gaps over 1.2 eV, it missed the refractive index measured below the gap by 3% on average, while Abbe numbers were about a quarter too high, and absorption near the edge was often only half the measured."}, "notes": ["The onsets share the error of HSE06's gap. In our tests on 150 semiconductors to which it gave 1 to 4 eV, HSE06 missed the measured gap by 0.3 eV on average, and was up to about 1 eV too narrow in ionic ones.", "The remaining notes are on the crystal's structure and ground state.", "Without spin–orbit coupling, a narrow gap in r²SCAN+rVV10 of a compound of Sb, Te, Hg or Tl can be too wide as well as too narrow."], "caution": "Some of these results are doubtful; see the notes after them.", "values": {"refractive_index_at_long_wavelengths": 2.51, "electronic_permittivity": 6.31, "refractive_index_at_589_nm": 2.64, "abbe_number": null, "onset_of_direct_absorption_at_1_per_μm_eV": 1.28, "onset_above_band_gap_eV": 0.04, "onset_of_direct_absorption_at_10_per_μm_eV": 3.2, "direct_absorption_at_589_nm_per_μm": 2.6, "efficiency_of_an_ideal_solar_cell_0.5_μm_thick_by_direct_absorption_percent": 29.5}, "structure": {"origin_choice": 2, "cell": {"a": 11.225}, "sites": [["Y", "16c", 0, 0, 0], ["Hg", "8b", 0.375, 0.375, 0.375], ["S", "32e", 0.2428, 0.2428, 0.2428]], "relaxed_in": "r²SCAN+rVV10", "starting_structure": "a calculated one, made by putting other elements into a structure from the Materials Project or the Crystallography Open Database and relaxing it with the learned potential PET-OMat"}, "ground_state": {"method": "r²SCAN+rVV10", "program": "dft", "energy_above_hull_meV_per_atom": 28, "magnetic_order": "none"}, "notes_on_the_results": {"notes": ["Every transition is moved up by 0.56 eV, which makes the least direct gap 1.25 eV, as in HSE06. That is also its band gap.", "The transition across r²SCAN+rVV10's least direct gap, at Γ, is allowed: its Kane energy 2|p|²/m is 2.27 eV, as a mean over polarisations. That is summed over the 3 transitions within about 0.03 eV of the lowest.", "Up to 8 eV, the mean ε₂, smoothed by 0.1 eV, has peaks of 10 at 4.5 eV and 9.9 at 7.5 eV.", "Light of 589 nm lies above the direct gap, so the index there is the real part of a complex one, which we haven't tested and which can change fast with the wavelength. The index rises by 0.1507 from 656 to 486 nm, for an Abbe number of 10.9, which doesn't count, since the crystal absorbs at or near those wavelengths.", "Sunlight (AM1.5G) offers 37.7 mA/cm² above the band gap of 1.25 eV, of which a film 500 nm thick on a mirror, with no reflection at its front, absorbs 33.7. With only the radiative loss of a perfect absorber with that gap, a film's efficiency would be 29.5%."]}, "run_times": {"this_property": ["HSE06 single point (14 atoms, 4×4×4 k-mesh): 19 s on 16 vCPUs (Intel Xeon).", "r²SCAN+rVV10 single point with independent-particle optics (14 atoms, 5×5×5 k-mesh, 151 bands, k·p interpolation between the k-points): 41 s on 4 vCPUs (Intel Xeon).", "r²SCAN+rVV10 single point with independent-particle optics (14 atoms, 5×5×5 k-mesh, 1 k-point for the optics, 42 empty bands): 26 s on 4 vCPUs (Intel Xeon).", "Together these used 9.5 vCPU-minutes."]}}